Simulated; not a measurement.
{"formula": "C6H5Cl2NO", "space_group": "P2_1/c", "property": "relaxed structure and formation energy", "method": {"name": "r²SCAN+rVV10", "program": "dft", "known_error": "On molecular and organic crystals with hydrogen in our tests, none with a Hubbard U, it put 14 formation energies 0.1 eV per atom below their measured enthalpies, and made volumes 5% too small, on average. Its competing phases and elements may have used any of our builds. Put on one zero, their energies agreed within 0.13 meV per atom in nine of ten, but about one magnetic run in fifty ended in another state."}, "notes": ["The hull is built from a list of measured and predicted phases of these elements, in the same method. Most of those were relaxed by a learned potential and then loosely by DFT, which in a few left the potential's cell as it was.", "The formation energy leaves out zero-point energy, which matters with so much hydrogen, and in our tests those of compounds rich in N–H bonds lay 0.06 to 0.19 eV per atom below their measured enthalpies.", "The cohesive energy is relative to free atoms, and not to free molecules.", "An organic compound can lie far above the hull and still keep, since its bonds change only over high barriers.", "The groups are judged by their atoms' distances, and leave out bonds to metals.", "A label such as C1 counts that element's sites, in the structure's order.", "The formation energy is relative to graphite, H₂ molecules, O₂ molecules, N₂ molecules and Cl₂ molecules.", "In a crystal of molecules, the gap in r²SCAN+rVV10 was typically 35 to 45% narrower than by G₀W₀ in our tests."], "structure": {"cell": {"a": 7.193, "b": 4.89, "c": 20.28, "beta": 104.29}, "sites": [["C", "4e", 0.0057, 0.0338, 0.1032], ["C", "4e", 0.0487, 0.7343, 0.3573], ["C", "4e", 0.092, 0.0875, 0.6883], ["C", "4e", 0.2425, 0.7342, 0.8587], ["C", "4e", 0.3153, 0.1073, 0.9364], ["C", "4e", 0.3764, 0.5901, 0.398], ["H", "4e", 0.0877, 0.2228, 0.4648], ["H", "4e", 0.1515, 0.5085, 0.601], ["H", "4e", 0.2859, 0.5773, 0.8278], ["H", "4e", 0.4093, 0.2547, 0.9679], ["H", "4e", 0.4728, 0.1077, 0.1004], ["O", "4e", 0.0572, 0.631, 0.2083], ["N", "4e", 0.1283, 0.1266, 0.935], ["Cl", "4e", 0.2503, 0.5681, 0.0486], ["Cl", "4e", 0.3243, 0.265, 0.2181]], "relaxed_in": "r²SCAN+rVV10", "before_relaxation": {"source": "a measured one from the Crystallography Open Database", "space_group": "P2_1/c", "cell": {"a": 7.269, "b": 4.945, "c": 20.762, "beta": 104.39}, "sites": [["C", "4e", 0.0057, 0.0221, 0.1034], ["C", "4e", 0.0479, 0.716, 0.3572], ["C", "4e", 0.093, 0.1082, 0.6882], ["C", "4e", 0.2391, 0.7495, 0.8587], ["C", "4e", 0.3139, 0.1129, 0.9365], ["C", "4e", 0.3729, 0.579, 0.3984], ["H", "4e", 0.0891, 0.2247, 0.4637], ["H", "4e", 0.1533, 0.503, 0.6034], ["H", "4e", 0.2831, 0.5923, 0.8297], ["H", "4e", 0.4162, 0.2459, 0.9677], ["H", "4e", 0.4786, 0.0971, 0.101], ["O", "4e", 0.0587, 0.6065, 0.2081], ["N", "4e", 0.1286, 0.1355, 0.935], ["Cl", "4e", 0.2492, 0.5657, 0.0476], ["Cl", "4e", 0.3221, 0.2477, 0.2162]]}}, "values": {"formation_energy_eV_per_atom": -0.267, "energy_above_hull_meV_per_atom": 239, "cohesive_energy_eV_per_atom": 4.81, "band_gap_eV": 2.17, "gap_is_direct": false, "least_direct_gap_eV": 2.21, "density_g_per_cm3": 1.71, "volume_Å3_per_atom": 11.52, "magnetic_order": "none", "covalent_groups_of_non_metals_per_formula_unit": {"C6H5ClNO": 1}, "dimensions_of_bonding": 0, "is_polar": false, "nearest_neighbours_Å": {"H–N": 1.04, "C–H": 1.08, "C–O": 1.19, "C–C": 1.38, "C–Cl": 1.78, "H–Cl": 2.3}, "neighbours": {"C1 and C5": "1 H at 1.08 Å, 1 N at 1.33 to 1.34 Å and 1 C at 1.38 Å (N–C–C 119 to 120°)", "C2": "3 C (1 at 1.38, 1 at 1.40 and 1 at 1.47 Å)", "C3": "1 O at 1.19 Å, 1 C at 1.47 Å (O–C–C 125°) and 1 Cl at 1.78 Å", "C4 and C6": "1 H at 1.08 Å and 2 C at 1.38 to 1.40 Å (C–C–C 119°)", "H1": "1 N at 1.04 Å, facing 1 Cl at 2.30 Å (N–H···Cl 135°)", "H2, H3, H4 and H5": "1 C at 1.08 Å", "O": "1 C at 1.19 Å", "N": "1 H at 1.04 Å and 2 C at 1.33 and 1.34 Å (C–N–C 123°)", "Cl1": "1 H at 2.30 Å", "Cl2": "1 C at 1.78 Å"}, "lowest_mixture_of_other_formulas": [{"formula": "C", "share_of_atoms": 0.367}, {"formula": "NH4(HCl)3Cl", "space_group": "R3c", "share_of_atoms": 0.267, "formation_energy_eV_per_atom": -0.674, "structure_is_by_analogy": true}, {"formula": "NH4Cl", "space_group": "P-43m", "share_of_atoms": 0.267, "formation_energy_eV_per_atom": -0.706, "structure_is_from": "the Materials Project"}, {"formula": "CO2", "space_group": "Pa-3", "share_of_atoms": 0.1, "formation_energy_eV_per_atom": -1.384, "structure_is_from": "the Materials Project"}], "energy_above_that_mixture_meV_per_atom": 239}, "measured": ["The calculation began from the structure of COD 7204730 (doi:10.1039/b307875b).", "Measured: volume 12.05 Å³/atom (173 K, diffraction).", "Measured: volume 11.86 Å³/atom (120 K, diffraction)."], "notes_on_the_results": {"notes": ["DFT reaches this structure both by itself and after a learned potential has taken the relaxation's first steps. No distortion of lower symmetry was looked for, except any that an order of spins or orbitals brings, so the crystal may be unstable against one.", "The strongest bonds, judged by their lengths, form separate C₆H₅ONCl groups and single Cl atoms, and the shortest contact between those is H–Cl at 2.30 Å. Between atoms other than H it is C–O at 2.86 Å.", "Another structure of this formula, in space group P2_1/c too, made of separate Cl and C₆H₅ONCl groups whose atoms are bonded differently, lies 5 meV per atom above the crystal, which counts as a tie, and has nearly the same volume.", "No moments survive from a start with parallel spins.", "The band gap is indirect, from a point near k = (0.17, 0.36, 0.08) to Γ. The least direct gap lies at Γ. Here k is in the reciprocal axes of the conventional cell."]}, "run_times": {"relaxation_and_ground_state": ["The learned potential PET-MAD, first guess at the structure, which DFT may not use (60 atoms): 28 s on 4 vCPUs (AMD EPYC).", "r²SCAN+rVV10 single point, 2 runs (60 atoms, 18 k-points, spin-polarised): 15 to 17 s each on 16 vCPUs (AMD EPYC).", "r²SCAN+rVV10 relaxation, 3 runs (60 atoms): from 16 s (60 k-points, 2 steps) to 33 s (18 k-points, 12 steps) on 16 vCPUs (AMD EPYC), summing to 66 s.", "r²SCAN+rVV10 single point with band energies, 3 runs (60 atoms, 16 k-points): from 6 s (bands at 10 k-points) to 17 s (bands at 47 k-points) on 16 vCPUs (AMD EPYC), summing to 35 s.", "Together these used 37 vCPU-minutes."]}}